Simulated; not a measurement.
{"formula": "LaTmS3", "space_group": "Pnma", "property": "band gap", "method": {"name": "HSE06, without phonons or spin–orbit coupling", "program": "our DFT code", "known_error": "In our tests on six semiconductors with 4f electrons in the core, HSE06's gap was narrower than the measured one, mostly an edge of absorption, by 0.35 eV on average and by up to 0.6."}, "notes": ["Real 4f levels can lie within the gap, and absorb light below it.", "The remaining notes are on the crystal's structure and ground state.", "Tm is calculated as trivalent, with its 4f electrons held in the core, so their moment and levels are left out. Its PAW file is pslibrary's, regenerated with an added f projector that was set by agreement with VASP.", "Tm's empty 4f level may really lie below the conduction band, and narrow the gap."], "structure": {"cell": {"a": 16.438, "b": 3.994, "c": 21.442}, "sites": [["La", "4c", 0.1573, 0.25, 0.2458], ["La", "4c", 0.1934, 0.25, 0.9202], ["La", "4c", 0.3295, 0.25, 0.0869], ["Tm", "4c", 0.0655, 0.25, 0.4205], ["Tm", "4c", 0.0953, 0.25, 0.7492], ["Tm", "4c", 0.4431, 0.25, 0.5687], ["S", "4c", 0.0422, 0.25, 0.5522], ["S", "4c", 0.1582, 0.25, 0.0624], ["S", "4c", 0.2082, 0.25, 0.4819], ["S", "4c", 0.2307, 0.25, 0.6786], ["S", "4c", 0.3242, 0.25, 0.3146], ["S", "4c", 0.3549, 0.25, 0.8516], ["S", "4c", 0.4415, 0.25, 0.4424], ["S", "4c", 0.4505, 0.25, 0.6921], ["S", "4c", 0.464, 0.25, 0.1825]], "relaxed_in": "r²SCAN", "starting_structure": "a measured one from the Crystallography Open Database"}, "values": {"band_gap_eV": 1.6, "gap_type": "direct", "valence_top_at": "Γ", "conduction_bottom_at": "Γ", "least_direct_gap_eV": 1.6}, "measured": ["Measured: band gap 1.6 eV (diffuse reflectance)."], "ground_state": {"method": "r²SCAN", "program": "our DFT code", "energy_above_hull_meV_per_atom": 0, "band_gap_eV": 1.17, "magnetic_order_without_4f_moments": "none"}, "run_times": {"this_property": ["Our DFT code, HSE06 single point with band energies (60 atoms, 5 k-points, bands at 3 k-points): 17 min on 32 vCPUs (Intel Xeon)."]}}